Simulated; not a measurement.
{"formula": "Pt2B", "space_group": "Pnnm", "property": "surface energy and work function", "of": {"face": "(1 0 0)", "termination": "half a plane of B, with 2 Pt at 1.06 Å beneath it as cut"}, "method": {"name": "r²SCAN on a slab", "program": "dft", "known_error": "In our r²SCAN tests, work functions were 0.2 eV too low on average and up to 0.7 (37 faces of 16 crystals), and five elements' mean surface energies within 21% of measurement; compounds' are untested."}, "notes": ["The surface stress is rough: in our test on one face of a metal, it went from 0.8 to 1.9 N/m with the mesh and the thickness.", "The cut leaves half of one plane on each side, and a face that ends in a whole plane can have very different values.", "The cut breaks 32.5 Pt–Pt (2.79 to 2.85 Å) and 16.2 Pt–B (2.16 to 2.18 Å) bonds per nm², for the two new faces together.", "The slab is bare and stoichiometric. A learned potential (PET-OMat) chose its cut and starting positions, from which r²SCAN relaxed it. A reconstruction may have been missed, and no other thickness was tried.", "The values leave out spin–orbit coupling."], "values": {"surface_energy_J_per_m2": 1.85, "work_function_eV": 5.53, "tensile_surface_stress_averaged_over_directions_N_per_m": 2.4, "outer_atoms_move_out_from_slab_middle_A": {"B": -0.71}}, "structure": {"cell": {"a": 4.25, "b": 5.631, "c": 3.282}, "sites": [["Pt", "4g", 0.2538, 0.3355, 0], ["B", "2a", 0, 0, 0]], "relaxed_in": "r²SCAN", "starting_structure": "a calculated one from the Alexandria database", "slab": {"atoms": 48, "thickness_A": 17.0, "surface_cell": {"a": 6.52, "b": 6.52, "gamma": 60.5}}}, "ground_state": {"method": "r²SCAN", "program": "dft", "energy_above_hull_meV_per_atom": 0, "magnetic_order": "none"}, "notes_on_the_results": {"notes": ["Another cut of this face gives 1.93 J/m²."]}, "run_times": {"this_property": ["The learned potential PET-OMat, first guess at the structure, which DFT may not use (6 atoms): 11 s on 4 vCPUs (AMD EPYC).", "The learned potential PET-OMat, screening and relaxations of candidate slabs, 3 runs (at most 112 atoms): from 42 s (1 face) to 4.0 min (14 faces) on 16 vCPUs, summing to 5.7 min.", "r²SCAN relaxation in a fixed cell, 4 runs (cell with vacuum): from 19 s (18 atoms, 99 k-points, 5 steps) to 51 s (30 atoms, 66 k-points, 6 steps) on 16 vCPUs (AMD EPYC), summing to 2.5 min.", "r²SCAN single point, 8 runs: from 9 s (6 atoms, 2,652 k-points) to 51 s (48 atoms, 81 k-points, cell with vacuum) on 16 vCPUs (AMD EPYC), summing to 3.2 min.", "Together these used 3.1 vCPU-hours.", "These runs were for 4 cuts of its faces together."]}}